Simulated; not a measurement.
{"formula": "Ni5SnGe", "space_group": "P4/mmm", "property": "plasma frequency and Fermi velocity", "method": {"name": "r²SCAN", "program": "The DFT code and BoltzTraP2 26.3.1", "known_error": "In our tests on 28 metals, its plasma frequencies missed the measured ones by 13% in the median and were mostly too high, most of all in the magnets Fe and FeSn, at 1.7 and 2.6 times the measured."}, "notes": ["BoltzTraP2 interpolated the bands from 550 irreducible k-points. The sums over the Fermi surface are at 300 K, without spin–orbit coupling. The plasma frequency is Drude's, unscreened. All electrons are taken to have one mean free path λ, which isn't calculated. Correlations that make electrons heavier are left out."], "values": {"plasma_frequency_eV": 2.87, "rms_fermi_velocity_1e5_m_per_s": 4.59, "resistivity_times_mean_free_path_1e-16_ohm_m2": 28.7, "lowest_plasma_frequency_eV": 2.75, "highest_plasma_frequency_eV": 3.09, "resistivity_times_mean_free_path_along_best_axis_1e-16_ohm_m2": 25.4, "resistivity_times_mean_free_path_along_worst_axis_1e-16_ohm_m2": 30.7}, "structure": {"cell": {"a": 3.731, "c": 6.42}, "sites": [["Ni", "1a", 0, 0, 0], ["Ni", "4i", 0, 0.5, 0.2824], ["Sn", "1c", 0.5, 0.5, 0], ["Ge", "1b", 0, 0, 0.5]], "relaxed_in": "r²SCAN", "starting_structure": "a calculated one from the Alexandria database"}, "ground_state": {"method": "r²SCAN", "program": "dft", "energy_above_hull_meV_per_atom": 57, "magnetic_order": "none"}, "notes_on_the_results": {"notes": ["The plasma frequency is 2.75 eV in the ab plane and 3.09 along c, with a root mean square of 2.87. On their own k-mesh, these sums have 0.19 states per eV and atom at the Fermi level.", "The resistivity times λ is 30.7 × 10⁻¹⁶ Ω m² in the ab plane and 25.4 along c, with a harmonic mean of 28.7."]}, "run_times": {"this_property": ["r²SCAN single point with band energies, 4 runs (7 atoms, 486 k-points): from 11 s (bands at 90 k-points) to 39 s (bands at 320 k-points) on 4 vCPUs (AMD EPYC), summing to 87 s.", "r²SCAN single point with band energies (7 atoms, 486 k-points, bands at 550 k-points): 13 s on 16 vCPUs (AMD EPYC).", "BoltzTraP2, band interpolation and Boltzmann transport, 3 runs (7 atoms, 8 bands): from 5 s (216 irreducible k-points) to 11 s (550 irreducible k-points) on 4 vCPUs (AMD EPYC), summing to 23 s.", "Together these used 11 vCPU-minutes."]}}